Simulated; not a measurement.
{"material": "amorphous SiO₂/largely crystalline HfO₂ with an oxide layer of 75% Be and 25% Mg", "family": "dipole layers between amorphous silica and largely crystalline hafnia", "design": {"dopant": "Be", "codopant": "Mg", "share": 25}, "added_cations_1e14_per_cm2": {"Be": 5.44, "Mg": 1.81}, "method": "Learned potentials made this structure. NEP89 quenched the two films, and PET-MAD relaxed them, and then, with every mass set to 25 u, melted the middle of the stack at 5000 K, held it at 3200 K for 4.5 ps, cooled it to 1400 K in 9 ps and then to 100 K, and relaxed it. r²SCAN at 500 eV (PAW, Γ point, dipole correction) then relaxed it for up to 12 steps, towards 0.12 eV/Å. Atoms tagged 0 stayed where the potentials put them, and those tagged 2 moved as one body. The undoped stacks' and crystalline oxides' values were calculated beforehand in the DFT code, with the same PAW files. A threshold shift is the vacuum step of a blank, which is the same stack with a layer of HfO₂, less this stack's.", "check_against_measurements": "This method missed its check: for six elements, differences between mean shifts were 0.32 V off, where 0.25 was allowed and predicting no change gives 0.44. That supports a large change's direction, and not its size. The other quantities are unchecked. No measured shift was compared for Be.", "limits": "There is no silicon channel, gate metal or fixed charge, and the layer was put at the interface by hand. The potentials have no explicit long-range electrostatics. PET-MAD's energies favour large dipoles more than r²SCAN's do, so it probably exaggerates differences between layers. The slab's free faces can set its gap. The melt's height is fixed by an assumed volume for each oxide, which the added thickness mostly repeats.", "note": "This is one small glass. Its step scatters from glass to glass by 0.6 to 1.2 V, depending on the layer, so only the mean of many is a prediction. A state's shares are as the DFT code divides it among the atoms, and another division would give other shares.", "zero_of_the_shifts": "The blank only adds HfO₂ to HfO₂, which should shift nothing, yet its vacuum step lies 0.26 ± 0.05 V from that of the stack with no layer, for an unknown cause. So the zero of these shifts is unsure by about that much, and those from the blank were mostly more negative than the measured ones.", "threshold_shift_of_all_cells_V": {"mean": 0.016, "standard_error": 0.08, "cells": 127, "mean_from_the_stack_with_no_layer": 0.277}, "r2SCAN": {"vacuum_step_hafnia_less_silica_eV": -1.162, "slab_gap_eV": 3.434, "highest_filled_state_shares": {"Si": 0.04, "O": 0.94, "Hf": 0.0, "Be": 0.0, "Mg": 0.01}, "lowest_empty_state_shares": {"Si": 0.0, "O": 0.43, "Hf": 0.57, "Be": 0.0, "Mg": 0.0}, "threshold_shift_V": 0.002, "largest_force_left_eV_per_angstrom": 0.277, "dopants": {"Be": {"effective_coordination_number": 3.25, "oxygen_bond_angstrom": 1.555, "share_of_its_oxygens_on_Si": 0.31, "share_of_its_oxygens_on_Hf": 0.69}, "Mg": {"effective_coordination_number": 3.72, "oxygen_bond_angstrom": 2.003, "share_of_its_oxygens_on_Si": 0.38, "share_of_its_oxygens_on_Hf": 0.75}}, "Si_O_Si_bridges": 42, "oxygens_on_one_Si": 12, "O_O_bonds": 0}, "structure_from_the_learned_potentials": {"cell_angstrom": [10.5, 10.5, 28.0], "elements": "Si Si O O Si O Si O Si Si O O O O O O Si O O Si O O Si O O O O O Si O O O O Si O O Si Si O O Si O Si Si O O Si Si O O O O O O Si O O O O O O O Si O O Si O Si Si O O Si O O O O O O Hf O Hf O O O Hf O O O O O O O Hf O O Hf O O O Hf O Hf Hf Hf Hf O Hf O Hf Hf O Hf O O O O O Hf O O Hf Hf O O Hf Hf O O O O O O O O O Hf Hf O O O Hf O Hf Hf O Be O O O Be O Mg Mg Be O O O Be Be Be", "tags": "0101000011100001110111100100111111100110000111000101011000111001111011102221111221112111112212221111212212212112212121122121211112111222112111121111111111111111", "positions_angstrom": [[4.026, 0.804, 6.147], [8.706, 4.671, 10.437], [7.85, 9.579, 5.301], [8.097, 6.01, 9.774], [6.425, 9.243, 6.058], [7.815, 1.216, 8.515], [9.622, 6.257, 5.976], [5.628, 2.714, 8.794], [6.569, 7.875, 11.465], [2.684, 2.421, 10.956], [2.87, 4.545, 17.018], [0.784, 2.546, 5.456], [5.471, 4.987, 5.507], [0.204, 5.222, 5.276], [9.85, 6.064, 7.595], [6.238, 7.678, 9.871], [6.965, 2.081, 9.673], [1.921, 9.762, 9.331], [6.724, 6.075, 7.568], [6.648, 6.292, 9.164], [1.734, 5.764, 9.45], [3.559, 3.84, 10.148], [2.33, 4.894, 10.701], [9.876, 7.841, 5.629], [8.093, 5.905, 5.466], [5.57, 9.013, 11.968], [2.8, 4.302, 5.395], [1.184, 4.244, 7.469], [7.605, 5.629, 13.108], [4.104, 1.058, 16.302], [2.978, 5.757, 11.886], [2.205, 1.796, 9.524], [6.638, 1.375, 11.044], [4.779, 4.023, 9.041], [5.561, 5.234, 9.705], [3.598, 0.368, 7.68], [8.024, 10.09, 8.424], [2.354, 7.14, 12.498], [6.486, 6.428, 12.229], [4.524, 2.376, 5.991], [1.084, 0.961, 5.759], [5.212, 10.276, 5.674], [9.383, 9.387, 5.871], [8.985, 9.304, 11.167], [10.128, 4.544, 9.678], [3.494, 1.729, 12.056], [1.238, 4.073, 5.857], [2.177, 0.593, 8.469], [4.113, 4.438, 7.648], [9.212, 10.034, 18.164], [6.049, 7.687, 5.66], [3.312, 8.051, 13.414], [2.629, 0.649, 5.278], [8.083, 9.602, 9.907], [0.135, 0.018, 13.009], [6.734, 9.429, 7.661], [9.28, 9.691, 7.476], [1.032, 0.646, 7.347], [7.862, 3.4, 9.994], [1.561, 3.597, 11.312], [2.254, 8.004, 11.147], [10.432, 10.447, 5.178], [4.257, 4.004, 6.09], [9.245, 0.114, 12.111], [8.686, 4.938, 12.058], [1.376, 9.253, 10.734], [10.36, 8.697, 10.609], [0.467, 5.274, 8.489], [3.904, 1.473, 14.652], [8.111, 8.22, 11.942], [1.328, 1.162, 16.38], [6.55, 6.152, 5.974], [5.42, 9.738, 22.01], [7.885, 8.318, 20.668], [2.87, 9.861, 22.124], [8.127, 2.183, 14.136], [0.998, 6.775, 13.279], [1.28, 9.892, 18.356], [2.3, 6.54, 16.65], [10.393, 9.889, 22.167], [9.721, 1.315, 21.814], [7.127, 10.1, 14.746], [0.12, 4.752, 20.002], [5.451, 7.908, 14.316], [9.488, 4.652, 21.681], [0.355, 5.793, 16.1], [6.359, 6.369, 18.18], [3.791, 6.649, 18.128], [9.276, 1.05, 16.138], [0.136, 1.131, 20.097], [2.981, 6.519, 22.051], [7.909, 4.467, 20.497], [5.089, 1.192, 18.056], [0.485, 2.978, 21.96], [8.354, 6.344, 22.142], [6.641, 9.923, 20.441], [6.553, 8.351, 16.508], [2.792, 0.238, 14.512], [5.365, 4.872, 20.048], [10.265, 7.396, 14.679], [5.449, 1.262, 20.205], [5.052, 8.25, 17.893], [4.124, 8.201, 21.562], [1.814, 2.974, 20.435], [7.755, 10.342, 16.65], [2.637, 8.228, 20.148], [1.526, 9.924, 20.517], [9.048, 8.152, 16.309], [4.176, 1.015, 21.815], [10.442, 1.291, 17.872], [1.111, 6.552, 18.418], [9.546, 7.994, 21.719], [0.294, 6.404, 22.023], [5.391, 8.183, 19.933], [2.715, 4.766, 20.207], [6.707, 1.643, 16.928], [5.702, 1.705, 22.822], [4.745, 4.88, 18.082], [9.006, 6.512, 18.257], [8.572, 2.924, 22.523], [6.85, 6.293, 20.624], [10.101, 4.806, 17.872], [7.96, 0.834, 21.093], [9.435, 2.97, 18.087], [4.244, 4.902, 21.716], [7.746, 6.557, 16.658], [3.684, 8.295, 16.232], [6.467, 10.046, 18.408], [8.258, 4.622, 16.464], [3.401, 2.979, 21.885], [3.935, 9.971, 18.178], [4.087, 2.91, 18.441], [10.429, 9.222, 13.932], [5.473, 6.731, 21.998], [2.654, 1.11, 20.293], [1.608, 6.428, 20.453], [7.033, 3.246, 15.426], [0.096, 8.231, 20.099], [5.933, 4.257, 22.502], [1.137, 8.32, 16.276], [2.561, 10.031, 16.59], [8.418, 6.537, 14.29], [10.335, 8.313, 17.942], [6.762, 2.772, 21.583], [5.439, 4.256, 16.332], [6.411, 8.796, 14.972], [2.799, 2.688, 14.703], [1.412, 2.867, 18.421], [3.37, 6.103, 15.02], [9.381, 1.586, 14.699], [6.768, 4.575, 13.979], [6.804, 1.088, 12.969], [3.802, 4.281, 15.128], [1.621, 1.52, 14.831], [0.267, 1.359, 13.934], [5.39, 1.941, 14.242], [1.315, 10.393, 11.9], [4.758, 8.491, 13.084], [4.019, 7.497, 14.783], [2.699, 3.223, 17.738]]}, "structure_after_r2SCAN": {"cell_angstrom": [10.5, 10.5, 28.0], "elements": "Si Si O O Si O Si O Si Si O O O O O O Si O O Si O O Si O O O O O Si O O O O Si O O Si Si O O Si O Si Si O O Si Si O O O O O O Si O O O O O O O Si O O Si O Si Si O O Si O O O O O O Hf O Hf O O O Hf O O O O O O O Hf O O Hf O O O Hf O Hf Hf Hf Hf O Hf O Hf Hf O Hf O O O O O Hf O O Hf Hf O O Hf Hf O O O O O O O O O Hf Hf O O O Hf O Hf Hf O Be O O O Be O Mg Mg Be O O O Be Be Be", "tags": "0101000011100001110111100100111111100110000111000101011000111001111011102221111221112111112212221111212212212112212121122121211112111222112111121111111111111111", "positions_angstrom": [[4.026, 0.804, 6.147], [8.68, 4.692, 10.422], [7.85, 9.579, 5.301], [8.087, 6.029, 9.751], [6.425, 9.243, 6.058], [7.815, 1.216, 8.515], [9.622, 6.257, 5.976], [5.628, 2.714, 8.794], [6.389, 7.97, 11.374], [2.758, 2.389, 11.028], [2.713, 4.6, 16.739], [0.784, 2.546, 5.456], [5.471, 4.987, 5.507], [0.204, 5.222, 5.276], [9.85, 6.064, 7.595], [6.224, 7.724, 9.765], [6.967, 2.089, 9.649], [1.76, 9.737, 9.236], [6.724, 6.075, 7.568], [6.636, 6.31, 9.149], [1.776, 5.693, 9.436], [3.617, 3.783, 10.22], [2.343, 4.853, 10.707], [9.876, 7.841, 5.629], [8.093, 5.905, 5.466], [5.25, 9.041, 11.681], [2.8, 4.302, 5.395], [1.184, 4.244, 7.469], [7.444, 5.685, 13.012], [4.059, 1.026, 15.908], [2.935, 5.772, 11.871], [2.35, 1.688, 9.634], [6.602, 1.384, 11.006], [4.793, 4.027, 9.037], [5.54, 5.257, 9.698], [3.598, 0.368, 7.68], [8.024, 10.09, 8.424], [2.204, 7.151, 12.386], [6.376, 6.496, 12.089], [4.524, 2.376, 5.991], [1.084, 0.961, 5.759], [5.212, 10.276, 5.674], [9.383, 9.387, 5.871], [8.868, 9.372, 11.217], [10.139, 4.581, 9.717], [3.512, 1.716, 12.226], [1.238, 4.073, 5.857], [2.177, 0.593, 8.469], [4.113, 4.438, 7.648], [9.059, 10.083, 17.992], [6.049, 7.687, 5.66], [3.072, 8.17, 13.278], [2.629, 0.649, 5.278], [8.056, 9.595, 9.89], [0.125, 0.112, 12.892], [6.734, 9.429, 7.661], [9.28, 9.691, 7.476], [1.032, 0.646, 7.347], [7.874, 3.406, 9.943], [1.618, 3.534, 11.359], [2.124, 7.962, 10.996], [10.432, 10.447, 5.178], [4.257, 4.004, 6.09], [9.202, 0.239, 12.039], [8.57, 4.966, 12.032], [1.249, 9.24, 10.657], [10.231, 8.675, 10.72], [0.467, 5.274, 8.489], [3.76, 1.596, 14.065], [7.847, 8.442, 12.014], [1.321, 1.388, 16.24], [6.55, 6.152, 5.974], [5.248, 9.809, 21.738], [7.713, 8.39, 20.395], [2.698, 9.933, 21.851], [8.106, 2.318, 14.009], [0.823, 6.759, 13.094], [1.129, 9.973, 18.08], [2.166, 6.589, 16.394], [10.221, 9.961, 21.894], [9.549, 1.386, 21.541], [7.044, 10.171, 14.51], [-0.061, 4.835, 19.745], [5.273, 8.074, 14.048], [9.316, 4.724, 21.408], [0.208, 5.847, 15.854], [6.209, 6.443, 17.994], [3.645, 6.706, 17.874], [9.234, 0.977, 15.903], [-0.021, 1.225, 19.831], [2.809, 6.59, 21.779], [7.738, 4.538, 20.224], [4.928, 1.248, 17.687], [0.313, 3.049, 21.688], [8.182, 6.416, 21.869], [6.469, 9.994, 20.168], [6.402, 8.382, 16.239], [2.588, 0.36, 14.236], [5.205, 4.879, 19.792], [10.124, 7.449, 14.504], [5.277, 1.334, 19.932], [4.895, 8.319, 17.634], [3.952, 8.273, 21.29], [1.642, 3.045, 20.162], [7.66, 10.333, 16.443], [2.465, 8.3, 19.875], [1.354, 9.996, 20.245], [8.896, 8.252, 16.107], [4.004, 1.086, 21.542], [10.306, 1.351, 17.64], [0.987, 6.616, 18.153], [9.375, 8.065, 21.446], [0.122, 6.476, 21.75], [5.201, 8.269, 19.671], [2.543, 4.838, 19.934], [6.644, 1.679, 16.689], [5.53, 1.777, 22.55], [4.515, 4.898, 17.875], [8.9, 6.577, 18.034], [8.4, 2.996, 22.25], [6.678, 6.365, 20.352], [9.966, 4.806, 17.634], [7.788, 0.906, 20.82], [9.219, 2.979, 17.828], [4.072, 4.974, 21.444], [7.613, 6.61, 16.493], [3.547, 8.37, 15.993], [6.295, 10.083, 18.123], [8.155, 4.694, 16.269], [3.229, 3.05, 21.613], [3.774, 10.057, 17.903], [3.824, 2.896, 18.126], [10.392, 9.284, 13.756], [5.301, 6.802, 21.726], [2.482, 1.182, 20.021], [1.436, 6.5, 20.181], [6.937, 3.296, 15.284], [-0.059, 8.283, 19.84], [5.761, 4.329, 22.23], [0.999, 8.362, 16.022], [2.467, 10.142, 16.287], [8.242, 6.608, 14.169], [10.214, 8.374, 17.705], [6.59, 2.843, 21.31], [5.343, 4.288, 16.201], [6.296, 8.878, 14.719], [2.719, 2.821, 14.456], [1.16, 3.097, 18.151], [3.314, 6.174, 14.795], [9.338, 1.664, 14.536], [6.555, 4.659, 13.863], [6.836, 1.154, 12.925], [3.811, 4.359, 14.874], [1.561, 1.687, 14.68], [0.22, 1.477, 13.781], [5.329, 2.078, 14.001], [1.278, 10.465, 11.746], [4.494, 8.636, 12.871], [3.888, 7.599, 14.582], [2.461, 3.228, 17.366]]}, "run_times": ["melt and quench of 2 cells with the learned potential PET-MAD, 64 runs (160 atoms): 1,995 to 9,053 s each on 4 vCPUs (AMD EPYC, Intel Xeon).", "r²SCAN relaxation, 128 runs (160 atoms): 138 to 1,126 s each on 16 vCPUs (AMD EPYC, Intel Xeon).", "HSE06 single point, 4 runs (160 atoms): 583 to 738 s each on 16 vCPUs (Intel Xeon)."]}